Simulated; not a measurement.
{"formula": "LuNb6Cl18", "space_group": "R-3", "property": "orbital make-up of the electronic states", "method": {"name": "r²SCAN+rVV10, with Löwdin's projections of the states", "program": "our DFT code", "known_error": "In our tests on 61 crystals, our DFT code and VASP agreed within 0.05 eV on a centre and 1 point on a share nine times in ten, but another choice of orbitals often changes a share by 10 to 60% of itself, and typically moves a centre by 0.1 eV, or by 0.3 for an early metal's d and 0.7 for a metal's p."}, "notes": ["Our DFT code projects the states on free atoms' orbitals, made orthogonal by Löwdin's method, and our own script averages over energy, so counts and shares are approximate.", "A shell's centre is the mean energy of the middle 80% of its filled states, over all its element's atoms, and its marks are the means around their 10% and 90% points. Its count includes its share of the bonds, so a formally empty shell has one too.", "The shares of the highest filled and the lowest empty state are means over any states that are degenerate with them. Those within 0.3 eV can differ, since a flatter band nearby can outweigh that state.", "The rest of the states lies in shells that aren't named, such as most elements' outer s, or in no orbital, as between the atoms. Most metals' empty p shells aren't projected on, so their neighbours' counts and shares take in part of that weight.", "The d shell of Lu is wide enough to take in part of the neighbours' states, so its weight in the filled states can be too high.", "r²SCAN puts Lu's filled 4f levels too high, so their centre is too shallow.", "These states are calculated without spin–orbit coupling, which would split Lu 4f.", "The remaining notes are on the crystal's structure and ground state.", "r²SCAN+rVV10 can choose the wrong magnetic order, or give one to a crystal that really has none."], "caution": "The crystal's structure or ground state is in some doubt; see the notes after the results.", "structure": {"cell": {"a": 9.215, "c": 25.175}, "sites": [["Lu", "3a", 0, 0, 0], ["Nb", "18f", 0.0421, 0.202, 0.5479], ["Cl", "18f", 0.0338, 0.2452, 0.9411], ["Cl", "18f", 0.0484, 0.2341, 0.3892], ["Cl", "18f", 0.0533, 0.2462, 0.1674]], "relaxed_in": "r²SCAN+rVV10", "starting_structure": "a calculated one from the Materials Project"}, "values": {"filled_shells": {"Lu 5d": {"electrons_per_atom": 1.7, "centre_eV": null, "lower_mark_eV": null, "upper_mark_eV": -3.1}, "Lu 4f": {"electrons_per_atom": 14.0, "centre_eV": -5.02, "lower_mark_eV": -5.2, "upper_mark_eV": -4.9}, "Nb 4d": {"electrons_per_atom": 3.8, "centre_eV": -3.32, "lower_mark_eV": null, "upper_mark_eV": -1.1}, "Cl 3p": {"electrons_per_atom": 5.3, "centre_eV": -4.35, "lower_mark_eV": -6.0, "upper_mark_eV": -2.7}}, "shares_within_0.3_eV_of_the_valence_band_top_percent": {"Nb 4d": 59, "Cl 3p": 36, "the rest": 5}, "shares_within_0.3_eV_of_the_conduction_band_bottom_percent": {"Nb 4d": 61, "Cl 3p": 34, "the rest": 5}, "shares_of_the_highest_filled_state_percent": {"Nb 4d": 59, "Cl 3p": 36, "the rest": 5}, "shares_of_the_lowest_empty_state_percent": {"Nb 4d": 61, "Cl 3p": 34, "the rest": 5}}, "ground_state": {"method": "r²SCAN+rVV10", "program": "our DFT code", "energy_above_hull_meV_per_atom": 0, "magnetic_order": "antiferromagnetic", "kind_of_order_is_decided_in_this_method": false}, "notes_on_the_results": {"notes": ["Part of Lu 5d lies far down, among the s bands, which pull its lower mark down to −15.8 eV, and can pull its centre too, which comes out at −6.19 eV, so neither is given as a value.", "Part of Nb 4d lies far down, among the s bands, which pull its lower mark down to −8.1 eV, so that isn't given as a value.", "Energies are from the valence-band top, and states are counted down to −12 eV, or −17 for Lu 5d, Nb 4d and Cl 3p. A shell may have gaps between its marks, so its centre is a mean and needn't be a level. Weight in a distant band can pull a mark far out, and the centre too.", "The remaining notes are on the crystal's structure and ground state.", "The magnetic order is undecided, since the lowest states are too close to rank with confidence. Each spin is spread over several atoms or lies between them. The spin density's absolute value adds up to 1.15 μB per formula unit, and the moments within atomic spheres, without their signs, to 0.62. The state that counts as parallel spins has a net moment of 1.00 μB per formula unit.", "The gap depends on the order: in r²SCAN+rVV10 and on the same k-points, another state, with a net moment of 1.0 μB per formula unit, has a gap that is 0.06 eV narrower.", "In r²SCAN+rVV10, a gap as narrow as this crystal's is often half the real one, or less."]}, "run_times": {"this_property": ["Our DFT code, r²SCAN+rVV10 single point with density of states (50 atoms, 4×4×4 k-mesh, 8×8×8 k-mesh for the density of states, spin-polarised): 18 min on 16 vCPUs (Intel Xeon)."]}}